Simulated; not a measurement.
{"formula": "La2CuN2F2", "space_group": "I4/mmm", "property": "Bader charges", "method": {"name": "r²SCAN, with Bader's analysis of the density", "program": "our DFT code", "known_error": "In our tests on over 100 crystals, our DFT code's and VASP's mean charges of an element differed by 0.01 e in the median, and by about 0.3 e at most, in perchlorates, where our DFT code's match a calculation with all the electrons."}, "notes": ["A Bader charge is not an oxidation state: in a salt it's usually smaller, and in an alloy it also counts how the atoms share the space.", "Our own script averages the atoms' charges, and gives any maximum of the density on a bond between two like atoms of a non-metal or metalloid to those atoms.", "Electrons between the atoms, as in an electride, count as an atom's unless the density has a maximum there."], "values": {"mean_charges_e": {"La": 2.04, "Cu": 0.67, "N": -1.53, "F": -0.85}, "mean_basin_volumes_Å3": {"La": 18.5, "Cu": 13.9, "N": 12.8, "F": 14.0}}, "structure": {"cell": {"a": 4.007, "c": 13.002}, "sites": [["La", "4e", 0, 0, 0.3767], ["Cu", "2a", 0, 0, 0], ["N", "4c", 0, 0.5, 0], ["F", "4d", 0, 0.5, 0.25]], "relaxed_in": "r²SCAN", "starting_structure": "a calculated one from the Materials Project"}, "ground_state": {"method": "r²SCAN", "program": "our DFT code", "energy_above_hull_meV_per_atom": 128, "magnetic_order": "none"}, "run_times": {"this_property": ["Our DFT code, r²SCAN single point with Bader charges (7 atoms, 864 k-points): 15 s on 4 vCPUs (AMD EPYC)."]}}